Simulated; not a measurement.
{"formula": "KNa2Bi", "space_group": "Fm-3m", "property": "Bader charges", "method": {"name": "r²SCAN+rVV10, with Bader's analysis of the density", "program": "our DFT code", "known_error": "In our tests on over 100 crystals, our DFT code's and VASP's mean charges of an element differed by 0.01 e in the median, and by about 0.3 e at most, in perchlorates, where our DFT code's match a calculation with all the electrons."}, "notes": ["A Bader charge is not an oxidation state: in a salt it's usually smaller, and in an alloy it also counts how the atoms share the space.", "Our own script averages the atoms' charges, and gives any maximum of the density on a bond between two like atoms of a non-metal or metalloid to those atoms.", "The values leave out spin–orbit coupling.", "The remaining notes are on the crystal's structure and ground state.", "The ground state's two gaps alone don't show whether spin–orbit coupling has inverted the bands.", "Without spin–orbit coupling, the gap in r²SCAN+rVV10 of a compound of Pb, Bi or Po can be far wider than the real one, as it is in PbTe and Bi₂Te₃.", "With spin–orbit coupling a gap in r²SCAN+rVV10 is usually too narrow, unless the bands are inverted, so it needn't be nearer the real one than the gap without."], "structure": {"cell": {"a": 7.811}, "sites": [["K", "4a", 0, 0, 0], ["Na", "8c", 0.25, 0.25, 0.25], ["Bi", "4b", 0.5, 0.5, 0.5]], "relaxed_in": "r²SCAN+rVV10", "starting_structure": "a calculated one from the Materials Project"}, "values": {"mean_charges_e": {"K": 0.68, "Na": 0.77, "Bi": -2.22}, "mean_basin_volumes_Å3": {"K": 23.6, "Na": 11.4, "Bi": 72.6}}, "ground_state": {"method": "r²SCAN+rVV10", "program": "our DFT code", "energy_above_hull_meV_per_atom": 0, "magnetic_order": "none"}, "run_times": {"this_property": ["Our DFT code, r²SCAN+rVV10 single point with Bader charges (4 atoms, 7×7×7 k-mesh): 9 s on 4 vCPUs (Intel Xeon)."]}}